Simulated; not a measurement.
{"formula": "LiZnP", "space_group": "F-43m", "property": "second-order optical susceptibility", "method": {"name": "r²SCAN perturbation theory to third order, for the electrons at low frequency with the ions held", "program": "The DFT code, with our own scripts for the figures over directions", "known_error": "In our tests on 17 crystals with gaps over 1.5 eV in r²SCAN, a main entry was typically 15% from the one measured with infrared light and at worst 3 times it, in NaNO₂, and small entries were far rougher."}, "notes": ["The response has local fields but no excitons, and keeps r²SCAN's own gap, which is about 1.6 eV on its k-mesh, though a mesh can miss the band edges.", "d is half of χ⁽²⁾, in Voigt's notation with x, y and z along a, b and c. Symmetry, and Kleinman's at low frequency, gives the entries that aren't listed, and all change sign in the inverted crystal.", "A powder's d is Kurtz and Perry's root mean square over orientations, which ignores phase matching. The largest d is a size, without its sign.", "A direction in square brackets is a lattice vector's.", "The remaining notes are on the crystal's structure and ground state.", "The gap in r²SCAN is typically 20 to 30% too narrow, by our tests."], "caution": "The crystal's structure or ground state is in some doubt; see the notes after the results.", "structure": {"cell": {"a": 5.705}, "sites": [["Li", "4a", 0, 0, 0], ["Zn", "4b", 0.5, 0.5, 0.5], ["P", "4c", 0.25, 0.25, 0.25]], "relaxed_in": "r²SCAN", "starting_structure": "a measured one from the Crystallography Open Database"}, "values": {"powder_d_pm_per_V": 41.5, "largest_d_with_pump_and_harmonic_polarised_alike_pm_per_V": 56.7, "light_polarised_for_that_d": "along [111]", "d_pm_per_V": {"d14": -49.1}, "refractive_index": 2.961, "miller_ratio_pm_per_V": 0.088}, "ground_state": {"method": "r²SCAN", "program": "dft", "energy_above_hull_meV_per_atom": 0, "magnetic_order": "none"}, "notes_on_the_results": {"notes": ["Miller's ratio is the powder's d over the cube of the mean linear susceptibility. The run bounds its own numerical error at 0.08 pm/V in an entry of d.", "The remaining notes are on the crystal's structure and ground state.", "Learned potentials relaxed some other structures of this formula and put them higher, and DFT didn't calculate them, so one may still be lower."]}, "run_times": {"this_property": ["r²SCAN DFPT Raman tensors and χ⁽²⁾ with their ground state (3 atoms, 6×6×6 k-mesh, 9×9×9 k-mesh for the density and further k-points of its own for the field's response): 38 s on 16 vCPUs (Intel Xeon)."]}}